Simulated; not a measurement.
{"formula": "MgGa2TeSe3", "space_group": "P1", "property": "lattice thermal conductivity", "of": {"temperature_K": 600}, "method": {"name": "the phonons' Boltzmann equation with three-phonon, four-phonon and isotope scattering, and wave-like tunnelling between branches, on forces from r²SCAN+rVV10", "program": "The DFT code, phono3py 4.13 and FourPhonon 1.3, with our own scripts for the force constants", "known_error": "In our test of r²SCAN near 300 K on 44 crystals that are bonded in three dimensions, it lay typically 13% above single crystals' measured values and 50% above polycrystals', and one in ten was off by a factor of 2."}, "notes": ["Te and Se are ordered here on sites with like surroundings, over which a real sample may mix them at random. The conductivity is the ordered model's. Scattering by disorder is left out, so the disordered alloy's may be several times lower, above all where it mixes unlike masses.", "The conductivity is a mean over directions, for the perfect lattice as it is at 0 K, whether or not that survives to this temperature.", "The force constants were fitted to the forces in 296 randomly displaced supercells, with Born charges found by perturbation theory with r²SCAN.", "The strongest bonds set the cubic forces' share, which says little of a loosely held atom.", "The carriers' medians are weighted by the heat that each mode carries, and that of the free path needn't be the product of the other two. These medians follow whichever modes still carry the heat, so more scattering can raise them.", "Branches are counted from the lowest at each wavevector.", "The phonons' mesh has 1,573 wavevectors, and a listed mode's share of the heat is that of all its equivalent wavevectors together. The modes nearest Γ also stand for the longer waves that the mesh misses, so their shares, and those of the lowest frequencies, depend on the mesh.", "Tunnelling between branches is in the conductivity, and is left out of the shares of the heat and of the medians.", "An element's sites are numbered in the order in which the structure lists them.", "Wavevectors q are in the reciprocal axes of the conventional cell.", "The values leave out spin–orbit coupling.", "The remaining notes are on the crystal's structure and ground state.", "The gap in r²SCAN+rVV10 is typically 20 to 30% too narrow, by our tests.", "With spin–orbit coupling a gap in r²SCAN+rVV10 is usually too narrow, so it needn't be nearer the real one than the gap without."], "structure": {"cell": {"a": 5.793, "b": 5.902, "c": 6.788, "alpha": 114.2, "beta": 114.46, "gamma": 91.08}, "sites": [["Mg", "1a", 0, 0, 0], ["Ga", "1a", 0.2162, 0.741, 0.4792], ["Ga", "1a", 0.4719, 0.5121, 0.9875], ["Te", "1a", 0.5948, 0.1405, 0.7038], ["Se", "1a", 0.0963, 0.6036, 0.7213], ["Se", "1a", 0.3761, 0.402, 0.2564], ["Se", "1a", 0.8447, 0.8723, 0.2533]], "relaxed_in": "r²SCAN+rVV10", "starting_structure": "a calculated one from the Open Quantum Materials Database"}, "values": {"conductivity_W_per_m_K": 2.9, "conductivity_by_axis_W_per_m_K": {"a": 2.5, "b": 2.5, "c": 3.4}, "principal_conductivities_W_per_m_K": [2.4, 2.6, 3.6], "isotopically_pure_conductivity_W_per_m_K": 2.9, "conductivity_in_100_nm_grains_W_per_m_K": 1.9, "conductivity_by_axis_within_one_100_nm_grain_W_per_m_K": {"a": 1.6, "b": 1.7, "c": 2.3}, "frequency_below_which_heat_is_carried_in_100_nm_grains_cm-1": {"50%": 42, "90%": 90}, "percent_of_heat_by_the_lowest_three_branches_in_100_nm_grains": 78, "lattice_thermal_diffusivity_mm2_per_s": 1.9, "isochoric_heat_capacity_MJ_per_m3_K": 1.52, "heat_carriers": {"median_free_path_nm": 40, "median_speed_km_per_s": 2.0, "median_lifetime_ps": 17, "percent_of_heat_capacity_that_carries_half_the_heat": 1.1}, "frequency_below_which_heat_is_carried_cm-1": {"50%": 35, "90%": 80}, "percent_of_heat_by_frequency_cm-1": {"0 to 10": 3, "10 to 20": 18, "20 to 30": 20, "30 to 40": 19, "40 to 50": 16, "50 to 60": 7, "60 to 70": 4, "70 to 80": 3, "80 to 90": 3, "90 to 100": 3, "over 100": 4}, "percent_of_heat_by_branch": {"1": 33, "2": 29, "3": 23, "4": 2, "5": 2, "6": 2, "7 to 21": 8}, "modes_that_carry_the_most_heat": [{"branch": 1, "at": "q = (1/13, 0, 0)", "equivalent_wavevectors": 2, "frequency_cm-1": 8, "speed_km_per_s": 2.5, "lifetime_ps": 170, "percent_of_heat": 1.8}, {"branch": 1, "at": "q = (0, 1/11, 0)", "equivalent_wavevectors": 2, "frequency_cm-1": 11, "speed_km_per_s": 2.7, "lifetime_ps": 110, "percent_of_heat": 1.5}, {"branch": 3, "at": "q = (1/13, 0, 0)", "equivalent_wavevectors": 2, "frequency_cm-1": 18, "speed_km_per_s": 3.6, "lifetime_ps": 63, "percent_of_heat": 1.4}, {"branch": 3, "at": "q = (0, 1/11, 0)", "equivalent_wavevectors": 2, "frequency_cm-1": 21, "speed_km_per_s": 3.6, "lifetime_ps": 55, "percent_of_heat": 1.4}, {"branch": 3, "at": "q = (0, 0, 1/11)", "equivalent_wavevectors": 2, "frequency_cm-1": 19, "speed_km_per_s": 3.5, "lifetime_ps": 60, "percent_of_heat": 1.3}, {"branch": 3, "at": "q = (1/13, 0, −1/11)", "equivalent_wavevectors": 2, "frequency_cm-1": 22, "speed_km_per_s": 4.0, "lifetime_ps": 42, "percent_of_heat": 1.2}, {"branch": 1, "at": "q = (1/13, 0, −1/11)", "equivalent_wavevectors": 2, "frequency_cm-1": 8, "speed_km_per_s": 1.9, "lifetime_ps": 160, "percent_of_heat": 1.1}, {"branch": 3, "at": "q = (0, 1/11, −1/11)", "equivalent_wavevectors": 2, "frequency_cm-1": 23, "speed_km_per_s": 4.0, "lifetime_ps": 35, "percent_of_heat": 1.1}], "heat_capacity_weighted_anharmonic_linewidth_percent_of_frequency": 2.1, "cubic_forces_at_classical_thermal_displacements_percent_of_harmonic": 26, "four_phonon_percent_of_heat_carrying_phonons_scattering": 14, "tunnelling_percent_of_conductivity": 3}, "ground_state": {"method": "r²SCAN+rVV10", "program": "dft", "energy_above_hull_meV_per_atom": 23, "magnetic_order": "none"}, "notes_on_the_results": {"notes": ["The direction of the lowest principal value lies 35° from a.", "The conductivity would be 17% higher without four-phonon scattering, and unchanged in the relaxation-time approximation.", "Our own correction for the longest sound waves, which phono3py's mesh samples poorly, gives 11% of the conductivity.", "The grains' walls are taken to scatter every phonon. The conductivity in grains includes 0.09 W/(m K) of tunnelling, which was calculated again with the walls' scattering added to the modes' widths. The values by axis within one grain include tunnelling.", "Tunnelling isn't calculated again for the mean values without four-phonon scattering and with one isotope of each element, but is held at 0.09 W/(m K).", "By the fitted force constants, the lowest optical mode at Γ is 71 cm⁻¹, with 41% of its kinetic energy on Se (18% on Se1 and 13% on Se3), 37% on Te and 14% on Ga; and the lowest mode of the waves that double the cell, at q = (0, 1/2, 1/2), is 35 cm⁻¹, with 37% of its kinetic energy on Se (17% on Se2 and 16% on Se3), 32% on Te and 28% on Ga (16% on Ga1 and 12% on Ga2). Under 40 cm⁻¹ the fit can be off by tens of cm⁻¹, and can hide a weak instability. A mode can be low because its atoms are heavy, so these shares needn't show which atom is held most loosely.", "A separate calculation of its harmonic spectrum, by frozen waves, found no imaginary mode at its own wavevectors."]}, "run_times": {"this_property": ["Drawing of randomly displaced supercells: 2 s on 4 vCPUs (AMD EPYC).", "r²SCAN+rVV10 single point, 208 runs: from 5 s (35 atoms, 6 k-points) to 18 s (35 atoms, 12 k-points) on 16 vCPUs (AMD EPYC), summing to 37 min.", "r²SCAN+rVV10 single point, 92 runs: from 11 s (21 atoms, 9 k-points) to 20 s (28 atoms, 2×2×2 k-mesh) on 4 vCPUs (AMD EPYC), summing to 22 min.", "r²SCAN DFPT permittivity and Born charges with their ground state (7 atoms, 100 k-points, further k-points of its own for the field's response): 68 s on 16 vCPUs (AMD EPYC).", "phono3py and FourPhonon, phonon Boltzmann transport with three-phonon scattering and randomly sampled four-phonon processes, after a fit of force constants to given forces (7 atoms, 1,573 three-phonon q-points): 9.0 min on 16 vCPUs (AMD EPYC).", "Together these used 14 vCPU-hours."]}}